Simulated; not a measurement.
{"formula": "SrAu2(SO4)4", "space_group": "C2/c", "property": "infrared spectrum", "method": {"name": "r²SCAN, from the harmonic vibrations at Γ and the Born charges", "program": "dft", "known_error": "In our tests of r²SCAN on 200 measured infrared and Raman lines of 41 crystals, half of the frequencies were within 1.6% and nine in ten within 7%, soft ones worst, but no intensity was compared with a measurement."}, "notes": ["By symmetry, the optical modes are 31Ag + 32Bg, seen in Raman spectra alone; and 36Au + 36Bu, seen in infrared spectra alone.", "Only a few kinds of bond are examined in naming a mode's motion, so it may also stretch others.", "The lines are at their harmonic, transverse frequencies. Stability away from Γ wasn't calculated. Intensities are areas, averaged over directions and for a mole of the formula as it's written. A relative one has the largest as 100, and is null where symmetry forbids the line. Brackets give the direction of the field that is absorbed. Only the main shares of the kinetic energy are given.", "The values leave out spin–orbit coupling.", "The remaining notes are on the crystal's structure and ground state.", "In our tests on compounds of Rh, Ir, Pd, Pt or Au with oxygen or a halogen, the gap in r²SCAN was typically 30 to 50% narrower than HSE06's, which may itself be too wide."], "values": {"infrared_active_lines": 72, "strongest_line_cm-1": 865, "its_intensity_km_per_mol": 4222, "total_intensity_km_per_mol": 14714, "highest_polar_longitudinal_frequency_cm-1": 1374, "lines": [{"frequency_cm-1": 28, "symmetry": "Bu (⊥ b)", "relative_intensity": 0, "raman_active": false, "kinetic_energy": "Au 49%, O 35%, S 16%"}, {"frequency_cm-1": 34, "symmetry": "Au (∥ b)", "relative_intensity": 0, "raman_active": false, "kinetic_energy": "Au 52%, O 32%, S 15%"}, {"frequency_cm-1": 43, "symmetry": "Ag", "relative_intensity": null, "raman_active": true, "kinetic_energy": "O 70%, S 25%", "motion": "shifts SO₄ groups"}, {"frequency_cm-1": 46, "symmetry": "Au (∥ b)", "relative_intensity": 0, "raman_active": false, "kinetic_energy": "Au 71%, O 22%"}, {"frequency_cm-1": 52, "symmetry": "Bg", "relative_intensity": null, "raman_active": true, "kinetic_energy": "O 68%, S 28%", "motion": "shifts SO₄ groups"}, {"frequency_cm-1": 65, "symmetry": "Bg", "relative_intensity": null, "raman_active": true, "kinetic_energy": "O 68%, S 26%", "motion": "shifts SO₄ groups"}, {"frequency_cm-1": 66, "symmetry": "Bu (⊥ b)", "relative_intensity": 0, "raman_active": false, "kinetic_energy": "Au 51%, O 40%"}, {"frequency_cm-1": 69, "symmetry": "Ag", "relative_intensity": null, "raman_active": true, "kinetic_energy": "O 72%, S 28%", "motion": "shifts SO₄ groups"}, {"frequency_cm-1": 71, "symmetry": "Au (∥ b)", "relative_intensity": 0, "raman_active": false, "kinetic_energy": "Au 49%, O 38%"}, {"frequency_cm-1": 71, "symmetry": "Bu (⊥ b)", "relative_intensity": 0, "raman_active": false, "kinetic_energy": "Au 77%, O 22%"}, {"frequency_cm-1": 74, "symmetry": "Bg", "relative_intensity": null, "raman_active": true, "kinetic_energy": "O 86%", "motion": "turns SO₄ groups"}, {"frequency_cm-1": 74, "symmetry": "Au (∥ b)", "relative_intensity": 0, "raman_active": false, "kinetic_energy": "Au 71%, O 25%"}, {"frequency_cm-1": 83, "symmetry": "Au (∥ b)", "relative_intensity": 0, "raman_active": false, "kinetic_energy": "O 51%, Au 20%, S 17%"}, {"frequency_cm-1": 90, "symmetry": "Bu (⊥ b)", "relative_intensity": 0, "raman_active": false, "kinetic_energy": "Au 34%, O 32%, Sr 27%"}, {"frequency_cm-1": 102, "symmetry": "Bg", "relative_intensity": null, "raman_active": true, "kinetic_energy": "Sr 78%, O 18%"}, {"frequency_cm-1": 103, "symmetry": "Bu (⊥ b)", "relative_intensity": 0, "raman_active": false, "kinetic_energy": "Au 58%, O 33%"}, {"frequency_cm-1": 104, "symmetry": "Ag", "relative_intensity": null, "raman_active": true, "kinetic_energy": "O 88%", "motion": "turns SO₄ groups"}, {"frequency_cm-1": 105, "symmetry": "Au (∥ b)", "relative_intensity": 0, "raman_active": false, "kinetic_energy": "Au 61%, O 30%"}, {"frequency_cm-1": 110, "symmetry": "Bu (⊥ b)", "relative_intensity": 1, "raman_active": false, "kinetic_energy": "Sr 43%, O 35%"}, {"frequency_cm-1": 111, "symmetry": "Ag", "relative_intensity": null, "raman_active": true, "kinetic_energy": "O 86%", "motion": "turns SO₄ groups"}, {"frequency_cm-1": 115, "symmetry": "Ag", "relative_intensity": null, "raman_active": true, "kinetic_energy": "O 60%, Sr 24%, S 15%"}, {"frequency_cm-1": 119, "symmetry": "Bg", "relative_intensity": null, "raman_active": true, "kinetic_energy": "O 77%, S 19%", "motion": "shifts SO₄ groups"}, {"frequency_cm-1": 124, "symmetry": "Bu (⊥ b)", "relative_intensity": 2, "raman_active": false, "kinetic_energy": "Sr 43%, O 34%"}, {"frequency_cm-1": 126, "symmetry": "Bg", "relative_intensity": null, "raman_active": true, "kinetic_energy": "O 68%, Sr 26%"}, {"frequency_cm-1": 138, "symmetry": "Bg", "relative_intensity": null, "raman_active": true, "kinetic_energy": "O 56%, Sr 30%"}, {"frequency_cm-1": 139, "symmetry": "Au (∥ b)", "relative_intensity": 1, "raman_active": false, "kinetic_energy": "O 80%", "motion": "turns SO₄ groups"}, {"frequency_cm-1": 144, "symmetry": "Bu (⊥ b)", "relative_intensity": 2, "raman_active": false, "kinetic_energy": "O 79%", "motion": "turns SO₄ groups"}, {"frequency_cm-1": 147, "symmetry": "Au (∥ b)", "relative_intensity": 0, "raman_active": false, "kinetic_energy": "O 63%"}, {"frequency_cm-1": 149, "symmetry": "Bg", "relative_intensity": null, "raman_active": true, "kinetic_energy": "O 82%", "motion": "turns SO₄ groups"}, {"frequency_cm-1": 150, "symmetry": "Ag", "relative_intensity": null, "raman_active": true, "kinetic_energy": "O 87%", "motion": "turns SO₄ groups"}, {"frequency_cm-1": 155, "symmetry": "Bu (⊥ b)", "relative_intensity": 2, "raman_active": false, "kinetic_energy": "O 54%, Sr 35%"}, {"frequency_cm-1": 156, "symmetry": "Ag", "relative_intensity": null, "raman_active": true, "kinetic_energy": "Sr 63%, O 31%"}, {"frequency_cm-1": 157, "symmetry": "Au (∥ b)", "relative_intensity": 2, "raman_active": false, "kinetic_energy": "Sr 55%, O 33%"}, {"frequency_cm-1": 167, "symmetry": "Au (∥ b)", "relative_intensity": 0, "raman_active": false, "kinetic_energy": "O 77%"}, {"frequency_cm-1": 168, "symmetry": "Bu (⊥ b)", "relative_intensity": 0, "raman_active": false, "kinetic_energy": "O 69%, Sr 16%"}, {"frequency_cm-1": 178, "symmetry": "Ag", "relative_intensity": null, "raman_active": true, "kinetic_energy": "O 82%, S 17%"}, {"frequency_cm-1": 182, "symmetry": "Bu (⊥ b)", "relative_intensity": 0, "raman_active": false, "kinetic_energy": "O 50%, Au 38%"}, {"frequency_cm-1": 185, "symmetry": "Au (∥ b)", "relative_intensity": 0, "raman_active": false, "kinetic_energy": "O 56%, Au 33%"}, {"frequency_cm-1": 187, "symmetry": "Bg", "relative_intensity": null, "raman_active": true, "kinetic_energy": "O 56%, Sr 35%"}, {"frequency_cm-1": 193, "symmetry": "Bu (⊥ b)", "relative_intensity": 2, "raman_active": false, "kinetic_energy": "O 58%, Au 33%"}, {"frequency_cm-1": 197, "symmetry": "Au (∥ b)", "relative_intensity": 0, "raman_active": false, "kinetic_energy": "O 60%, Au 28%"}, {"frequency_cm-1": 198, "symmetry": "Bg", "relative_intensity": null, "raman_active": true, "kinetic_energy": "O 89%", "motion": "turns SO₄ groups"}, {"frequency_cm-1": 201, "symmetry": "Ag", "relative_intensity": null, "raman_active": true, "kinetic_energy": "O 88%", "motion": "turns SO₄ groups"}, {"frequency_cm-1": 234, "symmetry": "Bu (⊥ b)", "relative_intensity": 0, "raman_active": false, "kinetic_energy": "O 78%", "motion": "turns SO₄ groups"}, {"frequency_cm-1": 238, "symmetry": "Au (∥ b)", "relative_intensity": 0, "raman_active": false, "kinetic_energy": "O 76%, Au 16%", "motion": "turns SO₄ groups"}, {"frequency_cm-1": 256, "symmetry": "Bu (⊥ b)", "relative_intensity": 0, "raman_active": false, "kinetic_energy": "O 87%", "motion": "turns SO₄ groups"}, {"frequency_cm-1": 258, "symmetry": "Au (∥ b)", "relative_intensity": 0, "raman_active": false, "kinetic_energy": "O 86%", "motion": "turns SO₄ groups"}, {"frequency_cm-1": 258, "symmetry": "Bg", "relative_intensity": null, "raman_active": true, "kinetic_energy": "O 88%"}, {"frequency_cm-1": 260, "symmetry": "Ag", "relative_intensity": null, "raman_active": true, "kinetic_energy": "O 89%"}, {"frequency_cm-1": 270, "symmetry": "Bg", "relative_intensity": null, "raman_active": true, "kinetic_energy": "O 89%"}, {"frequency_cm-1": 275, "symmetry": "Ag", "relative_intensity": null, "raman_active": true, "kinetic_energy": "O 89%"}, {"frequency_cm-1": 278, "symmetry": "Bu (⊥ b)", "relative_intensity": 0, "raman_active": false, "kinetic_energy": "O 70%, Au 26%"}, {"frequency_cm-1": 280, "symmetry": "Au (∥ b)", "relative_intensity": 0, "raman_active": false, "kinetic_energy": "O 71%, Au 25%"}, {"frequency_cm-1": 286, "symmetry": "Bu (⊥ b)", "relative_intensity": 1, "raman_active": false, "kinetic_energy": "O 72%, Au 22%"}, {"frequency_cm-1": 287, "symmetry": "Au (∥ b)", "relative_intensity": 2, "raman_active": false, "kinetic_energy": "O 73%, Au 22%"}, {"frequency_cm-1": 301, "symmetry": "Bg", "relative_intensity": null, "raman_active": true, "kinetic_energy": "O 78%, S 22%"}, {"frequency_cm-1": 305, "symmetry": "Ag", "relative_intensity": null, "raman_active": true, "kinetic_energy": "O 78%, S 22%"}, {"frequency_cm-1": 315, "symmetry": "Bg", "relative_intensity": null, "raman_active": true, "kinetic_energy": "O 77%, S 22%"}, {"frequency_cm-1": 316, "symmetry": "Ag", "relative_intensity": null, "raman_active": true, "kinetic_energy": "O 76%, S 22%"}, {"frequency_cm-1": 322, "symmetry": "Bu (⊥ b)", "relative_intensity": 7, "raman_active": false, "kinetic_energy": "O 62%, Au 19%, S 19%"}, {"frequency_cm-1": 325, "symmetry": "Au (∥ b)", "relative_intensity": 16, "raman_active": false, "kinetic_energy": "O 61%, S 19%, Au 18%"}, {"frequency_cm-1": 336, "symmetry": "Bu (⊥ b)", "relative_intensity": 0, "raman_active": false, "kinetic_energy": "O 59%, Au 21%, S 20%"}, {"frequency_cm-1": 340, "symmetry": "Au (∥ b)", "relative_intensity": 0, "raman_active": false, "kinetic_energy": "O 60%, S 20%, Au 20%"}, {"frequency_cm-1": 385, "symmetry": "Ag", "relative_intensity": null, "raman_active": true, "kinetic_energy": "O 99%", "motion": "bends SO₄ groups"}, {"frequency_cm-1": 385, "symmetry": "Bg", "relative_intensity": null, "raman_active": true, "kinetic_energy": "O 99%", "motion": "bends SO₄ groups"}, {"frequency_cm-1": 419, "symmetry": "Bu (⊥ b)", "relative_intensity": 0, "raman_active": false, "kinetic_energy": "O 97%", "motion": "bends SO₄ groups"}, {"frequency_cm-1": 419, "symmetry": "Au (∥ b)", "relative_intensity": 0, "raman_active": false, "kinetic_energy": "O 97%", "motion": "bends SO₄ groups"}, {"frequency_cm-1": 429, "symmetry": "Bg", "relative_intensity": null, "raman_active": true, "kinetic_energy": "O 100%", "motion": "bends SO₄ groups"}, {"frequency_cm-1": 429, "symmetry": "Bu (⊥ b)", "relative_intensity": 0, "raman_active": false, "kinetic_energy": "O 98%", "motion": "bends SO₄ groups"}, {"frequency_cm-1": 429, "symmetry": "Ag", "relative_intensity": null, "raman_active": true, "kinetic_energy": "O 100%", "motion": "bends SO₄ groups"}, {"frequency_cm-1": 430, "symmetry": "Au (∥ b)", "relative_intensity": 0, "raman_active": false, "kinetic_energy": "O 98%", "motion": "bends SO₄ groups"}, {"frequency_cm-1": 540, "symmetry": "Bg", "relative_intensity": null, "raman_active": true, "kinetic_energy": "O 98%", "motion": "bends SO₄ groups"}, {"frequency_cm-1": 545, "symmetry": "Ag", "relative_intensity": null, "raman_active": true, "kinetic_energy": "O 97%", "motion": "bends SO₄ groups"}, {"frequency_cm-1": 556, "symmetry": "Au (∥ b)", "relative_intensity": 0, "raman_active": false, "kinetic_energy": "O 68%, S 32%", "motion": "bends SO₄ groups"}, {"frequency_cm-1": 556, "symmetry": "Bg", "relative_intensity": null, "raman_active": true, "kinetic_energy": "O 91%", "motion": "bends SO₄ groups"}, {"frequency_cm-1": 556, "symmetry": "Ag", "relative_intensity": null, "raman_active": true, "kinetic_energy": "O 86%", "motion": "bends SO₄ groups"}, {"frequency_cm-1": 556, "symmetry": "Bu (⊥ b)", "relative_intensity": 6, "raman_active": false, "kinetic_energy": "O 68%, S 31%", "motion": "bends SO₄ groups"}, {"frequency_cm-1": 559, "symmetry": "Bg", "relative_intensity": null, "raman_active": true, "kinetic_energy": "O 71%, S 29%", "motion": "bends SO₄ groups"}, {"frequency_cm-1": 560, "symmetry": "Ag", "relative_intensity": null, "raman_active": true, "kinetic_energy": "O 77%, S 23%", "motion": "bends SO₄ groups"}, {"frequency_cm-1": 561, "symmetry": "Bg", "relative_intensity": null, "raman_active": true, "kinetic_energy": "O 80%, S 20%", "motion": "bends SO₄ groups"}, {"frequency_cm-1": 563, "symmetry": "Ag", "relative_intensity": null, "raman_active": true, "kinetic_energy": "O 78%, S 22%", "motion": "bends SO₄ groups"}, {"frequency_cm-1": 565, "symmetry": "Bu (⊥ b)", "relative_intensity": 0, "raman_active": false, "kinetic_energy": "O 69%, S 30%", "motion": "bends SO₄ groups"}, {"frequency_cm-1": 568, "symmetry": "Au (∥ b)", "relative_intensity": 0, "raman_active": false, "kinetic_energy": "O 69%, S 30%", "motion": "bends SO₄ groups"}, {"frequency_cm-1": 576, "symmetry": "Bu (⊥ b)", "relative_intensity": 2, "raman_active": false, "kinetic_energy": "O 66%, S 33%", "motion": "bends SO₄ groups"}, {"frequency_cm-1": 577, "symmetry": "Bg", "relative_intensity": null, "raman_active": true, "kinetic_energy": "O 75%, S 25%", "motion": "bends SO₄ groups"}, {"frequency_cm-1": 577, "symmetry": "Au (∥ b)", "relative_intensity": 9, "raman_active": false, "kinetic_energy": "O 66%, S 33%", "motion": "bends SO₄ groups"}, {"frequency_cm-1": 577, "symmetry": "Ag", "relative_intensity": null, "raman_active": true, "kinetic_energy": "O 75%, S 25%", "motion": "bends SO₄ groups"}, {"frequency_cm-1": 579, "symmetry": "Bg", "relative_intensity": null, "raman_active": true, "kinetic_energy": "O 75%, S 25%", "motion": "bends SO₄ groups"}, {"frequency_cm-1": 580, "symmetry": "Ag", "relative_intensity": null, "raman_active": true, "kinetic_energy": "O 77%, S 23%", "motion": "bends SO₄ groups"}, {"frequency_cm-1": 585, "symmetry": "Bu (⊥ b)", "relative_intensity": 0, "raman_active": false, "kinetic_energy": "O 72%, S 27%", "motion": "bends SO₄ groups"}, {"frequency_cm-1": 587, "symmetry": "Au (∥ b)", "relative_intensity": 0, "raman_active": false, "kinetic_energy": "O 74%, S 25%", "motion": "bends SO₄ groups"}, {"frequency_cm-1": 601, "symmetry": "Bu (⊥ b)", "relative_intensity": 0, "raman_active": false, "kinetic_energy": "O 90%", "motion": "bends SO₄ groups"}, {"frequency_cm-1": 607, "symmetry": "Au (∥ b)", "relative_intensity": 0, "raman_active": false, "kinetic_energy": "O 90%", "motion": "bends SO₄ groups"}, {"frequency_cm-1": 612, "symmetry": "Bu (⊥ b)", "relative_intensity": 0, "raman_active": false, "kinetic_energy": "O 92%", "motion": "bends SO₄ groups"}, {"frequency_cm-1": 615, "symmetry": "Au (∥ b)", "relative_intensity": 0, "raman_active": false, "kinetic_energy": "O 91%", "motion": "bends SO₄ groups"}, {"frequency_cm-1": 659, "symmetry": "Bg", "relative_intensity": null, "raman_active": true, "kinetic_energy": "O 79%, S 21%", "motion": "bends SO₄ groups"}, {"frequency_cm-1": 662, "symmetry": "Ag", "relative_intensity": null, "raman_active": true, "kinetic_energy": "O 80%, S 20%", "motion": "bends SO₄ groups"}, {"frequency_cm-1": 673, "symmetry": "Bg", "relative_intensity": null, "raman_active": true, "kinetic_energy": "O 81%, S 19%", "motion": "bends SO₄ groups"}, {"frequency_cm-1": 674, "symmetry": "Ag", "relative_intensity": null, "raman_active": true, "kinetic_energy": "O 82%, S 18%", "motion": "bends SO₄ groups"}, {"frequency_cm-1": 701, "symmetry": "Bu (⊥ b)", "relative_intensity": 3, "raman_active": false, "kinetic_energy": "O 76%, S 21%", "motion": "bends SO₄ groups"}, {"frequency_cm-1": 705, "symmetry": "Au (∥ b)", "relative_intensity": 3, "raman_active": false, "kinetic_energy": "O 78%, S 19%", "motion": "bends SO₄ groups"}, {"frequency_cm-1": 710, "symmetry": "Bu (⊥ b)", "relative_intensity": 3, "raman_active": false, "kinetic_energy": "O 80%, S 16%", "motion": "bends SO₄ groups"}, {"frequency_cm-1": 717, "symmetry": "Au (∥ b)", "relative_intensity": 0, "raman_active": false, "kinetic_energy": "O 81%", "motion": "bends SO₄ groups"}, {"frequency_cm-1": 863, "symmetry": "Bu (⊥ b)", "relative_intensity": 35, "raman_active": false, "kinetic_energy": "O 68%, S 32%", "motion": "stretches S–O antisymmetrically"}, {"frequency_cm-1": 865, "symmetry": "Au (∥ b)", "relative_intensity": 100, "raman_active": false, "kinetic_energy": "O 68%, S 32%", "motion": "stretches S–O antisymmetrically"}, {"frequency_cm-1": 879, "symmetry": "Bu (⊥ b)", "relative_intensity": 4, "raman_active": false, "kinetic_energy": "O 68%, S 32%", "motion": "stretches S–O antisymmetrically"}, {"frequency_cm-1": 889, "symmetry": "Au (∥ b)", "relative_intensity": 5, "raman_active": false, "kinetic_energy": "O 65%, S 35%", "motion": "stretches S–O antisymmetrically"}, {"frequency_cm-1": 901, "symmetry": "Bu (⊥ b)", "relative_intensity": 3, "raman_active": false, "kinetic_energy": "O 84%, S 16%", "motion": "stretches S–O"}, {"frequency_cm-1": 901, "symmetry": "Au (∥ b)", "relative_intensity": 5, "raman_active": false, "kinetic_energy": "O 84%, S 16%", "motion": "stretches S–O"}, {"frequency_cm-1": 912, "symmetry": "Au (∥ b)", "relative_intensity": 1, "raman_active": false, "kinetic_energy": "O 84%, S 15%", "motion": "stretches S–O"}, {"frequency_cm-1": 914, "symmetry": "Bg", "relative_intensity": null, "raman_active": true, "kinetic_energy": "O 86%", "motion": "stretches S–O"}, {"frequency_cm-1": 914, "symmetry": "Bu (⊥ b)", "relative_intensity": 20, "raman_active": false, "kinetic_energy": "O 85%", "motion": "stretches S–O"}, {"frequency_cm-1": 918, "symmetry": "Ag", "relative_intensity": null, "raman_active": true, "kinetic_energy": "O 87%", "motion": "stretches S–O"}, {"frequency_cm-1": 926, "symmetry": "Bg", "relative_intensity": null, "raman_active": true, "kinetic_energy": "O 87%", "motion": "stretches S–O"}, {"frequency_cm-1": 926, "symmetry": "Ag", "relative_intensity": null, "raman_active": true, "kinetic_energy": "O 86%", "motion": "stretches S–O"}, {"frequency_cm-1": 940, "symmetry": "Bg", "relative_intensity": null, "raman_active": true, "kinetic_energy": "O 66%, S 34%", "motion": "stretches S–O antisymmetrically"}, {"frequency_cm-1": 946, "symmetry": "Ag", "relative_intensity": null, "raman_active": true, "kinetic_energy": "O 67%, S 33%", "motion": "stretches S–O antisymmetrically"}, {"frequency_cm-1": 992, "symmetry": "Bg", "relative_intensity": null, "raman_active": true, "kinetic_energy": "O 60%, S 40%", "motion": "stretches S–O antisymmetrically"}, {"frequency_cm-1": 1015, "symmetry": "Ag", "relative_intensity": null, "raman_active": true, "kinetic_energy": "O 58%, S 42%", "motion": "stretches S–O antisymmetrically"}, {"frequency_cm-1": 1147, "symmetry": "Bu (⊥ b)", "relative_intensity": 10, "raman_active": false, "kinetic_energy": "O 75%, S 25%", "motion": "stretches S–O"}, {"frequency_cm-1": 1147, "symmetry": "Au (∥ b)", "relative_intensity": 12, "raman_active": false, "kinetic_energy": "O 75%, S 25%", "motion": "stretches S–O"}, {"frequency_cm-1": 1159, "symmetry": "Au (∥ b)", "relative_intensity": 7, "raman_active": false, "kinetic_energy": "O 75%, S 24%", "motion": "stretches S–O"}, {"frequency_cm-1": 1160, "symmetry": "Bu (⊥ b)", "relative_intensity": 29, "raman_active": false, "kinetic_energy": "O 75%, S 25%", "motion": "stretches S–O"}, {"frequency_cm-1": 1164, "symmetry": "Bg", "relative_intensity": null, "raman_active": true, "kinetic_energy": "O 73%, S 27%", "motion": "stretches S–O antisymmetrically"}, {"frequency_cm-1": 1167, "symmetry": "Ag", "relative_intensity": null, "raman_active": true, "kinetic_energy": "O 73%, S 27%", "motion": "stretches S–O antisymmetrically"}, {"frequency_cm-1": 1194, "symmetry": "Bg", "relative_intensity": null, "raman_active": true, "kinetic_energy": "O 70%, S 30%", "motion": "stretches S–O antisymmetrically"}, {"frequency_cm-1": 1215, "symmetry": "Ag", "relative_intensity": null, "raman_active": true, "kinetic_energy": "O 70%, S 30%", "motion": "stretches S–O antisymmetrically"}, {"frequency_cm-1": 1297, "symmetry": "Bg", "relative_intensity": null, "raman_active": true, "kinetic_energy": "O 56%, S 44%", "motion": "stretches S–O antisymmetrically"}, {"frequency_cm-1": 1299, "symmetry": "Ag", "relative_intensity": null, "raman_active": true, "kinetic_energy": "O 56%, S 44%", "motion": "stretches S–O antisymmetrically"}, {"frequency_cm-1": 1310, "symmetry": "Bu (⊥ b)", "relative_intensity": 13, "raman_active": false, "kinetic_energy": "O 56%, S 44%", "motion": "stretches S–O antisymmetrically"}, {"frequency_cm-1": 1314, "symmetry": "Au (∥ b)", "relative_intensity": 9, "raman_active": false, "kinetic_energy": "O 56%, S 44%", "motion": "stretches S–O antisymmetrically"}, {"frequency_cm-1": 1315, "symmetry": "Ag", "relative_intensity": null, "raman_active": true, "kinetic_energy": "O 56%, S 44%", "motion": "stretches S–O antisymmetrically"}, {"frequency_cm-1": 1324, "symmetry": "Bu (⊥ b)", "relative_intensity": 24, "raman_active": false, "kinetic_energy": "O 56%, S 44%", "motion": "stretches S–O antisymmetrically"}, {"frequency_cm-1": 1330, "symmetry": "Bg", "relative_intensity": null, "raman_active": true, "kinetic_energy": "O 55%, S 45%", "motion": "stretches S–O antisymmetrically"}, {"frequency_cm-1": 1374, "symmetry": "Au (∥ b)", "relative_intensity": 0, "raman_active": false, "kinetic_energy": "O 56%, S 44%", "motion": "stretches S–O antisymmetrically"}]}, "structure": {"cell": {"a": 9.8, "b": 15.754, "c": 10.566, "beta": 115.29}, "sites": [["Sr", "4e", 0, 0.371, 0.25], ["Au", "4a", 0, 0, 0], ["Au", "4c", 0.25, 0.25, 0], ["S", "8f", 0.0672, 0.1948, 0.5337], ["S", "8f", 0.2056, 0.4436, 1.005], ["O", "8f", 0.0068, 0.1186, 0.4348], ["O", "8f", 0.0365, 0.2116, 0.8944], ["O", "8f", 0.0584, 0.2643, 0.4418], ["O", "8f", 0.1267, 0.0386, 0.9037], ["O", "8f", 0.1404, 0.428, 0.1013], ["O", "8f", 0.1439, 0.4886, 0.4053], ["O", "8f", 0.1928, 0.3653, 0.9143], ["O", "8f", 0.2119, 0.1768, 0.6465]], "relaxed_in": "r²SCAN", "starting_structure": "a calculated one from the Materials Project"}, "ground_state": {"method": "r²SCAN", "program": "dft", "energy_above_hull_meV_per_atom": 0, "magnetic_order": "none"}, "notes_on_the_results": {"notes": ["The Born charges, as means over directions and each element's atoms, are 3.28 for Sr, 2.20 for Au, 3.53 for S and −1.36 for O. A line's dipole needn't follow from the mean Born charges, since their principal values run from 0.60 to 3.89 for Au, from 1.82 to 5.06 for S and from −2.96 to −0.43 for O."]}, "run_times": {"this_property": ["r²SCAN DFPT Γ-point phonons, permittivity and Born charges with their ground state (46 atoms, 3×3×3 k-mesh, further k-points of its own for the field's response): 11 min on 16 vCPUs (Intel Xeon)."]}}